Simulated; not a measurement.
{"formula": "Fe6NiRh5", "space_group": "Immm", "property": "relaxed structure and formation energy", "method": {"name": "r²SCAN", "program": "dft", "known_error": "On magnetic metals in our tests, it missed measured formation enthalpies by 0.08 eV per atom and volumes by 2% on average. Its competing phases and elements may have used any of our builds. Put on one zero, their energies agreed within 0.13 meV per atom in nine of ten, but about one magnetic run in fifty ended in another state."}, "notes": ["A learned potential took the relaxation's first steps, and DFT finished it. No distortion of lower symmetry was looked for, except any that an order of spins or orbitals brings, so the crystal may be unstable against one.", "The hull is built from a list of measured and predicted phases of these elements, in the same method. Most of those were relaxed by a learned potential and then loosely by DFT, which in a few left the potential's cell as it was.", "In our tests the cohesive energies of 22 transition metals missed by 0.4 eV per atom on average, and a compound carries its elements' errors in proportion.", "The states at the Fermi level are averaged over about 0.1 eV.", "A label such as Fe1 counts that element's sites, in the structure's order.", "The formation energy is relative to ferromagnetic bcc Fe, ferromagnetic fcc Ni and fcc Rh.", "Our list of phases has no other structure of this formula, so none was compared.", "r²SCAN puts the magnetic metals Cr, Fe and Co too low in energy beside many of their compounds, so one that has been made can seem unstable, most of all where that element is among its competing phases. In our tests, the formation energies of CoSb, Co₂P, Zr₂Co, HfCo₂, FeGe, FeSi and Cr₃Si lay about 0.1 to 0.2 eV per atom above measured ones, but those of Pt's alloys with Cr or Fe (CrPt₃, FePt, FePt₃ and Fe₃Pt) lay about as far below.", "The calculation leaves out spin–orbit coupling, which is strong on Rh, and can change or remove the moments, and with them the order and any gap.", "r²SCAN can give a metal moments that are too large, or that the real one lacks, and can choose the wrong order."], "caution": "Some of these results are doubtful; see the notes after them.", "structure": {"cell": {"a": 4.218, "b": 5.893, "c": 12.66}, "sites": [["Fe", "4g", 0, 0.2425, 0], ["Fe", "8l", 0, 0.254, 0.3358], ["Ni", "2b", 0, 0.5, 0.5], ["Rh", "2c", 0.5, 0.5, 0], ["Rh", "4i", 0, 0, 0.1665], ["Rh", "4j", 0.5, 0, 0.334]], "relaxed_in": "r²SCAN", "before_relaxation": {"source": "a calculated one from the Alexandria database", "space_group": "Immm", "cell": {"a": 3.791, "b": 7.218, "c": 11.382}, "sites": [["Fe", "4g", 0, 0.2456, 0], ["Fe", "8l", 0, 0.2526, 0.3358], ["Ni", "2b", 0, 0.5, 0.5], ["Rh", "2c", 0.5, 0.5, 0], ["Rh", "4i", 0, 0, 0.1618], ["Rh", "4j", 0.5, 0, 0.3325]]}}, "values": {"formation_energy_eV_per_atom": -0.178, "energy_above_hull_meV_per_atom": 41, "cohesive_energy_eV_per_atom": 5.17, "band_gap_eV": 0.0, "states_at_fermi_level_per_eV_per_atom": 0.85, "unenhanced_sommerfeld_coefficient_mJ_per_K2_per_mol_of_atoms": 2.0, "density_g_per_cm3": 9.58, "volume_Å3_per_atom": 13.11, "magnetic_order": "ferromagnetic", "kind_of_order_is_decided_in_this_method": true, "net_moment_μB_per_formula_unit": 25.65, "dimensions_of_bonding": 3, "is_polar": false, "nearest_neighbours_Å": {"Fe–Ni": 2.53, "Fe–Rh": 2.55}, "neighbours": {"Fe1": "6 Rh (2 at 2.55, 2 at 2.59 and 2 at 2.60 Å), 2 Ni at 2.55 Å and 6 Fe (1 at 2.86, 4 at 2.96 and 1 at 3.04 Å)", "Fe2": "1 Ni at 2.53 Å, 7 Rh (3 at 2.56, 3 at 2.59 and 1 at 2.61 Å) and 6 Fe at 2.90 to 3.03 Å", "Ni": "8 Fe (4 at 2.53 and 4 at 2.55 Å) and 6 Rh (2 at 2.95 and 4 at 2.98 Å)", "Rh1": "8 Fe (4 at 2.56 and 4 at 2.60 Å), 2 Ni at 2.95 Å and 4 Rh at 2.98 Å", "Rh2": "8 Fe (2 at 2.55, 4 at 2.56 and 2 at 2.61 Å), 4 Rh (2 at 2.95 and 2 at 2.99 Å) and 2 Ni at 2.98 Å", "Rh3": "8 Fe at 2.59 Å and 6 Rh (2 at 2.95, 2 at 2.98 and 2 at 2.99 Å)"}, "lowest_mixture_of_other_formulas": [{"formula": "FeRh", "space_group": "Pm-3m", "share_of_atoms": 0.444, "formation_energy_eV_per_atom": -0.235, "structure_is_from": "the Materials Project"}, {"formula": "Fe9Rh7", "space_group": "Pm-3m", "share_of_atoms": 0.444, "formation_energy_eV_per_atom": -0.226, "structure_is_by_analogy": true}, {"formula": "FeNi3", "space_group": "Pm-3m", "share_of_atoms": 0.111, "formation_energy_eV_per_atom": -0.13, "structure_is_from": "the Materials Project"}], "energy_above_that_mixture_meV_per_atom": 41}, "notes_on_the_results": {"notes": ["The crystal's relaxation moved far from the starting structure."]}, "run_times": {"relaxation_and_ground_state": ["The learned potential PET-OMat, first guess at the structure, which DFT may not use (12 atoms): 9 s on 4 vCPUs (Intel Xeon).", "r²SCAN single point, 3 runs: from 10 s (12 atoms, 320 k-points, light settings) to 29 s (24 atoms, 30 k-points, spin-polarised) on 4 vCPUs, summing to 55 s.", "r²SCAN single point, 31 runs (spin-polarised): from 7 s (12 atoms, 400 k-points, light settings) to 1.8 min (24 atoms, 288 k-points) on 16 vCPUs, summing to 19 min.", "r²SCAN relaxation, 5 runs (spin-polarised): from 22 s (12 atoms, 243 k-points, 4 steps) to 2.0 min (24 atoms, 162 k-points, 6 steps) on 16 vCPUs, summing to 4.7 min.", "r²SCAN single point with band energies (12 atoms, 540 k-points, bands at 235 k-points, spin-polarised): 69 s on 16 vCPUs (Intel Xeon).", "Together these used 6.6 vCPU-hours."]}}